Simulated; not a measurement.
{"formula": "Ba3Te2", "space_group": "R-3m", "property": "magnetic moments under pressure", "method": {"name": "r²SCAN+rVV10, from cells of slightly less and more volume with the shape and atoms relaxed, at 0 K", "program": "dft", "known_error": "In our tests of r²SCAN on three strongly magnetic metals, the net moment's fall with pressure was within 12% of the measured one in two of them, but three times too small in YFe₂, and in 29 crystals whose d ln m/d ln V was 1 or more, another meta-GGA found no magnetic order in half, and typically differed by a factor of two in the rest."}, "notes": ["Its molecules, chains or layers are only weakly bound to one another, so the modulus, and any slope per GPa, is rough.", "The values leave out spin–orbit coupling.", "The remaining notes are on the crystal's structure and ground state.", "r²SCAN+rVV10 can give a metal moments that are too large, or that the real one lacks, and can choose the wrong order."], "caution": "The crystal's structure or ground state is in some doubt; see the notes after the results.", "values": {"log_moment_slope_with_log_volume": 0.28, "hydrostatic_bulk_modulus_GPa": 20.6}, "structure": {"cell": {"a": 4.891, "c": 36.532}, "sites": [["Ba", "3a", 0, 0, 0], ["Ba", "6c", 0, 0, 0.2213], ["Te", "6c", 0, 0, 0.3897]], "relaxed_in": "r²SCAN+rVV10", "starting_structure": "a calculated one from the Alexandria database"}, "ground_state": {"method": "r²SCAN+rVV10", "program": "dft", "energy_above_hull_meV_per_atom": 60, "magnetic_order": "ferrimagnetic", "kind_of_order_is_decided_in_this_method": false}, "notes_on_the_results": {"notes": ["With 2% less and more volume (steps of 0.02 in ln V), and the shape and atoms relaxed, in the same magnetic order, the pressure changes by +0.43 and −0.40 GPa, which is a bulk modulus of 20.6 GPa. Each 1% of volume changes a by 0.37% and c by 0.26%.", "The integral of the spin density's size, which is 0.22 μB per atom, changes by −0.46% when squeezed and by +0.67% when stretched, so d ln m/d ln V is 0.28. The net moment changes by +0.016 and −0.019 μB per formula unit.", "The remaining notes are on the crystal's structure and ground state.", "The magnetic order is undecided, since the states that were compared may fill their orbitals differently."]}, "run_times": {"this_property": ["r²SCAN+rVV10 relaxation in a fixed cell, 5 runs (5 atoms, 432 k-points, spin-polarised): from 18 s (1 step) to 63 s (4 steps) on 16 vCPUs (Intel Xeon), summing to 2.8 min."]}}